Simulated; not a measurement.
{"material": "amorphous SiO₂/largely crystalline HfO₂ with an oxide layer of 50% Ba and 50% Te", "family": "dipole layers between amorphous silica and largely crystalline hafnia", "design": {"dopant": "Te", "codopant": "Ba", "share": 50}, "added_cations_1e14_per_cm2": {"Ba": 3.63, "Te": 3.63}, "method": "Learned potentials made this structure. NEP89 quenched the two films, and PET-MAD relaxed them, and then, with every mass set to 25 u, melted the middle of the stack at 5000 K, held it at 3200 K for 4.5 ps, cooled it to 1400 K in 9 ps and then to 100 K, and relaxed it. r²SCAN at 500 eV (PAW, Γ point, dipole correction) then relaxed it for up to 12 steps, towards 0.12 eV/Å. Atoms tagged 0 stayed where the potentials put them, and those tagged 2 moved as one body. The undoped stacks' and crystalline oxides' values were calculated beforehand in the DFT code, with the same PAW files. A threshold shift is the vacuum step of a blank, which is the same stack with a layer of HfO₂, less this stack's.", "check_against_measurements": "This method missed its check: for six elements, differences between mean shifts were 0.32 V off, where 0.25 was allowed and predicting no change gives 0.44. That supports a large change's direction, and not its size. The other quantities are unchecked. No measured shift was compared for Ba. No measured shift was compared for Te.", "limits": "There is no silicon channel, gate metal or fixed charge, and the layer was put at the interface by hand. The potentials have no explicit long-range electrostatics. PET-MAD's energies favour large dipoles more than r²SCAN's do, so it probably exaggerates differences between layers. The slab's free faces can set its gap. The melt's height is fixed by an assumed volume for each oxide, which the added thickness mostly repeats.", "note": "This is one small glass. Its step scatters from glass to glass by 0.6 to 1.2 V, depending on the layer, so only the mean of many is a prediction. A state's shares are as the DFT code divides it among the atoms, and another division would give other shares.", "zero_of_the_shifts": "The blank only adds HfO₂ to HfO₂, which should shift nothing, yet its vacuum step lies 0.26 ± 0.05 V from that of the stack with no layer, for an unknown cause. So the zero of these shifts is unsure by about that much, and those from the blank were mostly more negative than the measured ones.", "threshold_shift_of_all_cells_V": {"mean": -1.042, "standard_error": 0.08, "cells": 127, "mean_from_the_stack_with_no_layer": -0.766}, "r2SCAN": {"vacuum_step_hafnia_less_silica_eV": -0.938, "slab_gap_eV": 3.143, "highest_filled_state_shares": {"O": 0.82, "Si": 0.01, "Hf": 0.01, "Te": 0.15, "Ba": 0.01}, "lowest_empty_state_shares": {"O": 0.43, "Si": 0.0, "Hf": 0.09, "Te": 0.46, "Ba": 0.01}, "threshold_shift_V": -0.357, "largest_force_left_eV_per_angstrom": 0.11, "dopants": {"Ba": {"effective_coordination_number": 5.32, "oxygen_bond_angstrom": 2.71, "share_of_its_oxygens_on_Si": 0.33, "share_of_its_oxygens_on_Hf": 0.67}, "Te": {"effective_coordination_number": 3.4, "oxygen_bond_angstrom": 1.94, "share_of_its_oxygens_on_Si": 0.21, "share_of_its_oxygens_on_Hf": 0.64}}, "Si_O_Si_bridges": 43, "oxygens_on_one_Si": 10, "O_O_bonds": 0}, "structure_from_the_learned_potentials": {"cell_angstrom": [10.5, 10.5, 30.0], "elements": "O O Si O O O O Si O O O Si O O O Si O Si Si O O O O O O O Si O Si Si O O O Si O O Si O Si O Si O O O O Si O O Si O Si O O O O Si O O Si O O Si Si O O Si Si O Si Si O O O O Hf O O O O O O O O O Hf Hf O Hf Hf O O Hf O Hf O O O Hf O Hf Hf O O O O O O Hf Hf O O O Hf Hf O O Hf O Hf O O Hf O O O Hf O O O O Hf Hf O Hf O O O Hf O O O O Hf Hf Te O O O Te Ba O O O Ba Ba O O Te O O Ba Te O O", "tags": "10001001100001100100101100100110101011111001100111110011100001001111001122121112221222121112211211212121222122111212121122221221111222112111212111111111111111111111", "positions_angstrom": [[6.4, 9.107, 9.944], [10.329, 9.98, 5.505], [3.38, 1.358, 6.208], [6.757, 5.049, 8.402], [0.719, 9.211, 9.958], [6.169, 8.656, 5.705], [4.841, 9.188, 7.887], [3.497, 9.384, 11.767], [4.705, 5.418, 12.422], [3.032, 5.545, 5.28], [8.821, 7.913, 5.581], [7.364, 7.682, 6.248], [7.902, 3.769, 6.433], [9.902, 8.482, 12.189], [3.34, 1.96, 10.57], [0.332, 0.782, 6.323], [10.494, 8.426, 7.613], [4.211, 2.073, 9.198], [10.331, 9.633, 8.702], [9.469, 2.91, 8.429], [6.45, 4.136, 10.939], [4.723, 3.605, 9.029], [2.665, 6.45, 10.831], [5.446, 0.964, 9.368], [10.488, 4.592, 6.725], [1.016, 7.548, 5.314], [1.409, 5.423, 10.697], [3.54, 8.05, 5.942], [9.413, 3.357, 6.868], [4.184, 6.528, 11.359], [2.82, 4.634, 14.303], [0.295, 0.471, 7.927], [1.758, 4.278, 11.757], [10.304, 8.426, 5.983], [4.318, 7.995, 12.096], [1.853, 0.997, 5.888], [0.48, 9.53, 11.529], [0.083, 6.246, 11.026], [3.629, 1.817, 12.185], [6.762, 4.245, 13.66], [1.815, 3.842, 13.323], [9.912, 2.078, 6.001], [6.963, 6.157, 5.945], [5.074, 6.192, 10.02], [1.14, 4.752, 9.27], [3.625, 4.202, 6.046], [1.872, 6.428, 7.445], [1.944, 9.241, 12.191], [7.734, 8.426, 9.323], [3.764, 9.588, 10.18], [5.735, 4.764, 9.596], [10.415, 0.527, 11.619], [3.558, 1.579, 7.815], [3.666, 2.724, 5.356], [4.908, 2.744, 12.542], [5.104, 9.844, 9.319], [7.513, 7.663, 19.94], [4.324, 0.111, 5.741], [2.386, 6.914, 5.962], [5.187, 4.408, 6.413], [7.48, 7.823, 7.848], [9.341, 7.041, 11.632], [4.714, 9.126, 6.286], [2.556, 3.998, 7.269], [8.299, 7.364, 10.399], [5.732, 4.139, 12.449], [9.352, 1.705, 16.49], [4.017, 0.249, 12.504], [6.7, 4.818, 6.79], [1.29, 4.928, 7.681], [8.696, 6.199, 12.829], [8.764, 9.709, 9.176], [6.267, 5.716, 24.656], [1.017, 8.47, 22.895], [9.255, 6.431, 17.104], [1.009, 5.743, 22.704], [8.064, 0.357, 13.128], [8.664, 5.226, 18.746], [8.543, 5.255, 15.681], [4.521, 8.472, 22.884], [4.52, 0.497, 22.699], [6.268, 0.466, 24.651], [2.228, 6.378, 19.434], [2.765, 5.718, 24.65], [9.77, 9.59, 23.193], [8.015, 1.753, 24.288], [5.594, 1.883, 16.823], [8.016, 7.002, 24.286], [1.496, 1.586, 18.821], [1.373, 10.006, 18.634], [4.495, 4.989, 18.794], [4.517, 1.755, 24.282], [4.516, 3.221, 22.893], [4.265, 9.894, 20.434], [4.847, 7.922, 19.739], [9.767, 8.155, 24.72], [0.39, 1.762, 17.082], [9.208, 3.195, 19.292], [6.265, 8.158, 24.707], [4.422, 6.063, 20.445], [4.517, 7.007, 24.277], [10.035, 7.788, 15.712], [6.265, 2.908, 24.717], [7.674, 2.289, 20.203], [1.013, 3.218, 22.892], [9.764, 5.713, 24.656], [8.023, 8.467, 22.895], [6.611, 8.655, 18.481], [9.762, 4.337, 23.186], [9.764, 2.906, 24.713], [4.998, 10.267, 18.561], [5.908, 9.457, 16.362], [8.182, 6.031, 20.599], [2.764, 4.338, 23.186], [9.8, 9.623, 21.022], [2.77, 8.157, 24.707], [8.228, 0.386, 20.487], [9.77, 0.465, 24.665], [2.573, 4.788, 18.034], [0.849, 3.904, 19.126], [2.764, 2.907, 24.713], [2.77, 9.59, 23.182], [8.023, 0.492, 22.708], [4.518, 5.742, 22.7], [6.259, 10.083, 21.005], [1.015, 1.754, 24.285], [2.771, 0.466, 24.649], [9.626, 4.397, 21.074], [0.974, 5.514, 16.728], [2.576, 8.996, 21.043], [8.881, 4.422, 13.886], [6.267, 4.339, 23.187], [8.013, 3.214, 22.893], [1.014, 7.004, 24.284], [6.252, 5.122, 20.894], [10.183, 1.531, 19.826], [8.014, 5.742, 22.704], [1.004, 5.29, 20.638], [2.905, 4.607, 21.108], [3.136, 1.013, 20.031], [1.012, 0.495, 22.704], [7.857, 10.114, 18.744], [6.274, 9.59, 23.182], [0.748, 8.628, 20.109], [9.62, 1.282, 13.472], [7.525, 7.41, 17.178], [0.368, 4.164, 13.935], [2.213, 8.104, 16.464], [2.104, 6.311, 15.366], [6.076, 4.371, 16.297], [9.055, 2.836, 12.482], [3.556, 5.757, 16.462], [10.235, 6.9, 20.59], [7.826, 8.822, 14.673], [5.107, 2.655, 19.775], [8.469, 2.594, 17.538], [8.989, 2.537, 15.058], [0.595, 9.136, 16.76], [9.053, 0.18, 16.045], [2.384, 2.286, 13.127], [8.3, 1.864, 10.175], [4.655, 0.303, 16.731], [2.917, 2.839, 17.972], [10.411, 8.015, 18.212]]}, "structure_after_r2SCAN": {"cell_angstrom": [10.5, 10.5, 30.0], "elements": "O O Si O O O O Si O O O Si O O O Si O Si Si O O O O O O O Si O Si Si O O O Si O O Si O Si O Si O O O O Si O O Si O Si O O O O Si O O Si O O Si Si O O Si Si O Si Si O O O O Hf O O O O O O O O O Hf Hf O Hf Hf O O Hf O Hf O O O Hf O Hf Hf O O O O O O Hf Hf O O O Hf Hf O O Hf O Hf O O Hf O O O Hf O O O O Hf Hf O Hf O O O Hf O O O O Hf Hf Te O O O Te Ba O O O Ba Ba O O Te O O Ba Te O O", "tags": "10001001100001100100101100100110101011111001100111110011100001001111001122121112221222121112211211212121222122111212121122221221111222112111212111111111111111111111", "positions_angstrom": [[6.386, 9.115, 9.945], [10.329, 9.98, 5.505], [3.38, 1.358, 6.208], [6.757, 5.049, 8.402], [0.7, 9.208, 9.964], [6.169, 8.656, 5.705], [4.841, 9.188, 7.887], [3.446, 9.409, 11.745], [4.611, 5.451, 12.403], [3.032, 5.545, 5.28], [8.821, 7.913, 5.581], [7.364, 7.682, 6.248], [7.902, 3.769, 6.433], [9.888, 8.446, 12.193], [3.269, 1.958, 10.528], [0.332, 0.782, 6.323], [10.494, 8.426, 7.613], [4.194, 2.079, 9.198], [10.331, 9.633, 8.702], [9.469, 2.91, 8.429], [6.394, 4.175, 10.95], [4.723, 3.605, 9.029], [2.597, 6.516, 10.808], [5.426, 0.967, 9.382], [10.488, 4.592, 6.725], [1.016, 7.548, 5.314], [1.378, 5.442, 10.698], [3.54, 8.05, 5.942], [9.413, 3.357, 6.868], [4.121, 6.562, 11.328], [2.671, 4.542, 14.362], [0.295, 0.471, 7.927], [1.793, 4.311, 11.746], [10.304, 8.426, 5.983], [4.272, 8.024, 12.074], [1.853, 0.997, 5.888], [0.425, 9.527, 11.532], [0.014, 6.185, 11.046], [3.53, 1.829, 12.147], [6.63, 4.24, 13.659], [1.711, 3.813, 13.293], [9.912, 2.078, 6.001], [6.963, 6.157, 5.945], [5.015, 6.206, 9.992], [1.142, 4.767, 9.267], [3.625, 4.202, 6.046], [1.872, 6.428, 7.445], [1.898, 9.282, 12.191], [7.721, 8.436, 9.321], [3.727, 9.597, 10.156], [5.708, 4.786, 9.588], [10.3, 0.501, 11.615], [3.558, 1.579, 7.815], [3.666, 2.724, 5.356], [4.786, 2.781, 12.51], [5.085, 9.846, 9.323], [7.161, 7.574, 19.913], [4.324, 0.111, 5.741], [2.386, 6.914, 5.962], [5.187, 4.408, 6.413], [7.48, 7.823, 7.848], [9.29, 7.021, 11.642], [4.714, 9.126, 6.286], [2.556, 3.998, 7.269], [8.277, 7.371, 10.392], [5.625, 4.163, 12.431], [9.077, 1.662, 16.46], [3.969, 0.276, 12.473], [6.7, 4.818, 6.79], [1.29, 4.928, 7.681], [8.593, 6.187, 12.814], [8.757, 9.713, 9.156], [5.909, 5.667, 24.645], [0.659, 8.421, 22.884], [8.94, 6.388, 17.104], [0.651, 5.693, 22.693], [7.895, 0.32, 13.082], [8.312, 5.155, 18.718], [8.345, 5.183, 15.665], [4.163, 8.423, 22.873], [4.162, 0.448, 22.688], [5.909, 0.417, 24.64], [1.902, 6.298, 19.436], [2.407, 5.668, 24.639], [9.412, 9.541, 23.182], [7.657, 1.704, 24.277], [5.273, 1.774, 16.776], [7.658, 6.953, 24.275], [1.162, 1.516, 18.83], [1.026, 9.93, 18.624], [4.17, 4.902, 18.811], [4.159, 1.706, 24.271], [4.158, 3.171, 22.882], [3.92, 9.787, 20.414], [4.504, 7.844, 19.708], [9.409, 8.105, 24.709], [0.099, 1.697, 17.08], [8.87, 3.119, 19.266], [5.907, 8.108, 24.696], [4.066, 5.991, 20.444], [4.159, 6.958, 24.266], [9.722, 7.737, 15.708], [5.907, 2.858, 24.706], [7.326, 2.215, 20.144], [0.655, 3.168, 22.882], [9.406, 5.664, 24.645], [7.665, 8.418, 22.884], [6.276, 8.568, 18.456], [9.404, 4.288, 23.175], [9.406, 2.856, 24.702], [4.676, 10.206, 18.549], [5.547, 9.37, 16.33], [7.829, 5.949, 20.584], [2.405, 4.289, 23.175], [9.448, 9.562, 21.003], [2.412, 8.107, 24.696], [7.867, 0.312, 20.47], [9.412, 0.415, 24.654], [2.263, 4.708, 18.031], [0.52, 3.842, 19.109], [2.406, 2.857, 24.702], [2.412, 9.54, 23.171], [7.664, 0.442, 22.697], [4.16, 5.693, 22.689], [5.915, 10.012, 20.988], [0.657, 1.704, 24.274], [2.413, 0.416, 24.638], [9.271, 4.323, 21.049], [0.722, 5.421, 16.661], [2.223, 8.909, 21.027], [8.735, 4.405, 13.873], [5.909, 4.289, 23.176], [7.655, 3.164, 22.882], [0.656, 6.955, 24.273], [5.901, 5.052, 20.892], [9.844, 1.469, 19.81], [7.656, 5.692, 22.693], [0.654, 5.221, 20.624], [2.556, 4.533, 21.098], [2.794, 0.917, 20.019], [0.654, 0.446, 22.693], [7.521, 10.022, 18.728], [5.915, 9.54, 23.171], [0.393, 8.563, 20.1], [9.435, 1.238, 13.449], [7.206, 7.344, 17.137], [0.231, 4.159, 13.812], [1.905, 8.029, 16.463], [1.894, 6.23, 15.368], [5.874, 4.247, 16.32], [8.889, 2.788, 12.47], [3.306, 5.723, 16.507], [9.883, 6.827, 20.571], [7.515, 8.832, 14.674], [4.742, 2.577, 19.808], [8.164, 2.556, 17.476], [8.834, 2.511, 15.021], [0.304, 9.047, 16.741], [8.743, 0.151, 16.012], [2.255, 2.253, 13.065], [8.236, 1.851, 10.15], [4.318, 0.216, 16.734], [2.602, 2.762, 17.995], [10.112, 7.927, 18.188]]}, "run_times": ["melt and quench of 2 cells with the learned potential PET-MAD, 64 runs (164 atoms): 2,436 to 5,922 s each on 4 vCPUs (AMD EPYC, Intel Xeon).", "r²SCAN relaxation, 127 runs (164 atoms): 134 to 1,048 s each on 16 vCPUs (AMD EPYC, Intel Xeon).", "HSE06 single point, 4 runs (164 atoms): 400 to 877 s each on 16 vCPUs (AMD EPYC, Intel Xeon)."]}